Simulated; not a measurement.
{"formula": "Au5Zn6Ga", "space_group": "Cmmm", "property": "orbital make-up of the electronic states", "method": {"name": "r²SCAN, with Löwdin's projections of the states", "program": "our DFT code", "known_error": "In our tests on 61 crystals, our DFT code and VASP agreed within 0.05 eV on a centre and 1 point on a share nine times in ten, but another choice of orbitals often changes a share by 10 to 60% of itself, and typically moves a centre by 0.1 eV, or by 0.3 for an early metal's d and 0.7 for a metal's p."}, "notes": ["Our DFT code projects the states on free atoms' orbitals, made orthogonal by Löwdin's method, and our own script averages over energy, so counts and shares are approximate.", "A shell's centre is the mean energy of the middle 80% of its filled states, over all its element's atoms, and its marks are the means around their 10% and 90% points. Its count includes its share of the bonds, so a formally empty shell has one too.", "In our tests against measurement (in arXiv:1505.05245 and arXiv:2007.11150), r²SCAN put the d states of Zn and Cd 1.6 to 3.2 eV too high.", "Energies are from the Fermi level, and states are counted down to −12 eV, or −17 for Zn 3d, Ga 4s and Ga 4p. A shell may have gaps between its marks, so its centre is a mean and needn't be a level. Weight in a distant band can pull a mark far out, and the centre too.", "Densities of states are of both spins, and are converged to about 5%, except beside narrow peaks and in dips. Those at the Fermi level are averaged over about 0.1 eV, so beside a steep edge they take in its tail.", "These states are calculated without spin–orbit coupling, which would split Au 5d."], "caution": "Some of these results are doubtful; see the notes after them.", "structure": {"cell": {"a": 4.646, "b": 13.713, "c": 5.906}, "sites": [["Au", "2a", 0, 0, 0], ["Au", "4i", 0, 0.3362, 0], ["Au", "4j", 0, 0.3361, 0.5], ["Zn", "4l", 0, 0.5, 0.2488], ["Zn", "8n", 0, 0.1694, 0.2486], ["Ga", "2d", 0, 0, 0.5]], "relaxed_in": "r²SCAN", "starting_structure": "a calculated one from the Alexandria database"}, "values": {"filled_shells": {"Au 5d": {"electrons_per_atom": 9.8, "centre_eV": -5.27, "lower_mark_eV": -7.3, "upper_mark_eV": -3.8}, "Zn 3d": {"electrons_per_atom": 10.0, "centre_eV": -8.02, "lower_mark_eV": -8.4, "upper_mark_eV": -7.0}, "Ga 4s": {"electrons_per_atom": 1.7, "centre_eV": -6.42, "lower_mark_eV": -10.1, "upper_mark_eV": -1.5}, "Ga 4p": {"electrons_per_atom": 3.1, "centre_eV": -4.25, "lower_mark_eV": -8.5, "upper_mark_eV": -0.9}}, "states_at_the_fermi_level_per_eV_per_atom": 0.22, "mean_states_per_eV_per_atom_in_ranges_from_the_fermi_level": {"−1.5 to 0 eV": 0.26, "−0.3 to 0 eV": 0.21, "0 to 0.3 eV": 0.24, "0 to 1.5 eV": 0.25}, "shares_at_the_fermi_level_percent": {"Ga 4p": 14, "Au 5d": 10, "Ga 4s": 3, "Zn 3d": 1, "the rest": 72}, "states_at_the_fermi_level_per_eV_per_atom_of_its_element": {"Au 5d": 0.053, "Zn 3d": 0.005, "Ga 4s": 0.073, "Ga 4p": 0.36}}, "ground_state": {"method": "r²SCAN", "program": "our DFT code", "energy_above_hull_meV_per_atom": 63, "magnetic_order": "none"}, "notes_on_the_results": {"notes": ["Within 1.5 eV of the Fermi level the density of states, per eV and atom and averaged over about 0.1 eV, is highest (0.29) at the upper end of that range. Within 1.5 eV of the Fermi level it is lowest (0.21) at −0.15 eV.", "The rest of the states lies in shells that aren't named, such as most elements' outer s, or in no orbital, as between the atoms. At the Fermi level it is so large that the named shells are a poor description. Most metals' empty p shells aren't projected on, so their neighbours' counts and shares take in part of that weight."]}, "run_times": {"this_property": ["Our DFT code, r²SCAN single point with density of states (12 atoms, 384 k-points, 2,475-point k-mesh for the density of states): 57 s on 16 vCPUs (Intel Xeon)."]}}